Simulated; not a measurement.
{"formula": "Cu2ZnSiSeS3", "space_group": "Cm", "property": "electric field gradients and quadrupole couplings", "method": {"name": "r²SCAN", "program": "dft", "known_error": "In our tests on 74 crystals, 83 quadrupole couplings of various elements lay typically 10% from the measured ones, and within 25% four times in five, though small ones can be far off."}, "notes": ["The gradients are for atoms at rest. Vzz is the tensor's principal value of largest size. A coupling is the size of eQVzz/h, for the isotope's tabulated quadrupole moment Q (Stone, IAEA, INDC(NDS)-0833, 2021). A site's number counts its element's sites in the structure's order.", "The remaining notes are on the crystal's structure and ground state.", "r²SCAN puts Cu's and Ag's filled d levels too high, so such a compound's gap is typically 0.6 to 1.1 eV too narrow, and can close."], "caution": "Some of these results are doubtful; see the notes after them.", "values": {"sites": {"Cu": {"Vzz_1e21_V_per_m2": -1.94, "asymmetry": 0.98, "isotope": "63Cu", "quadrupole_coupling_size_MHz": 10.3, "highest_NQR_line_MHz": 5.93}, "Zn": {"Vzz_1e21_V_per_m2": 3.11, "asymmetry": 0.06, "isotope": "67Zn", "quadrupole_coupling_size_MHz": 9.18, "highest_NQR_line_MHz": 2.75}, "Si": {"Vzz_1e21_V_per_m2": 0.177, "asymmetry": 0.42}, "Se": {"Vzz_1e21_V_per_m2": 23.8, "asymmetry": 0.52}, "S1": {"Vzz_1e21_V_per_m2": 9.86, "asymmetry": 0.68, "isotope": "33S", "quadrupole_coupling_size_MHz": 16.5, "highest_NQR_line_MHz": 8.89}, "S2": {"Vzz_1e21_V_per_m2": 9.83, "asymmetry": 0.34, "isotope": "33S", "quadrupole_coupling_size_MHz": 16.5, "highest_NQR_line_MHz": 8.41}}}, "structure": {"cell": {"a": 7.52, "b": 7.456, "c": 6.494, "beta": 124.99}, "sites": [["Cu", "4b", 0, 0.2341, 0], ["Zn", "2a", 0.4942, 0, 0.4802], ["Si", "2a", 0.9834, 0, 0.4814], ["Se", "2a", 0.3543, 0, 0.7406], ["S", "2a", 0.8759, 0, 0.7255], ["S", "4b", 0.3677, 0.2673, 0.2394]], "relaxed_in": "r²SCAN", "starting_structure": "a calculated one from the Open Quantum Materials Database"}, "ground_state": {"method": "r²SCAN", "program": "dft", "energy_above_hull_meV_per_atom": 10, "magnetic_order": "none"}, "notes_on_the_results": {"notes": ["By Löwdin's projections, Cu's d orbitals hold 9.82 electrons, and dxy + dx²−y² − (dxz + dyz)/2 − dz² is −0.01, with z along the axis of Vzz. These counts move charge from anions to cations, so they compare only between sites with like neighbours, and to about 0.03 electron. A positive imbalance makes Vzz more positive, but uneven p orbitals, which aren't counted, often outweigh it.", "Where the asymmetry is near 1, Vzz's sign and axis say little."]}, "run_times": {"this_property": ["r²SCAN single point with electric field gradients (8 atoms, 245 k-points): 25 s on 4 vCPUs (Intel Xeon).", "r²SCAN single point (8 atoms, 245 k-points): 17 s on 4 vCPUs (AMD EPYC).", "Together these used 2.8 vCPU-minutes."]}}